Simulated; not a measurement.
{"formula": "CsFe(SeO3)(SeO4)", "space_group": "R32", "property": "refractive index and optical absorption", "method": {"name": "r²SCAN+U by independent particles, moved to HSE06's gap, without excitons, local fields, phonons or spin–orbit coupling", "program": "dft", "known_error": "We have no test on magnets, and in our tests on 54 other crystals with direct gaps over 1.2 eV, it missed the refractive index measured below the gap by 3% on average."}, "notes": ["In a magnet one shift for all transitions is crude, and those within an ion's own shell, which colour many such crystals, are missing. Its magnetic order, with its orbitals, has less symmetry than the given structure, and so adds to any difference between polarisations. Domains, or warmth, would average that part out.", "The onsets share the error of HSE06's gap. In our tests on 44 magnetic insulators of 3d metals, HSE06 missed the measured gap, mostly an edge of absorption, by 0.7 eV on average, and was usually too wide.", "The remaining notes are on the crystal's structure and ground state.", "A non-collinear magnetic order, of which none was calculated, may be lower.", "In our tests on oxides, the gap in r²SCAN with a U missed measured ones by 0.5 eV on average, and was about as often too wide as too narrow.", "r²SCAN+U can choose the wrong magnetic order, or give one to a crystal that really has none."], "caution": "Some of these results are doubtful; see the notes after them.", "values": {"refractive_index_at_long_wavelengths": 1.79, "electronic_permittivity": 3.2, "refractive_index_at_589_nm": 1.84, "refractive_index_at_589_nm_by_polarisation": {"across c": 1.88, "along c": 1.75}, "birefringence_at_long_wavelengths": 0.115, "birefringence_at_589_nm": 0.139, "abbe_number": 21, "onset_of_direct_absorption_at_1_per_μm_eV": 3.66, "onset_above_band_gap_eV": 0.02, "onset_of_direct_absorption_at_10_per_μm_eV": 3.7, "direct_absorption_at_589_nm_per_μm": 0, "efficiency_of_an_ideal_solar_cell_0.5_μm_thick_by_direct_absorption_percent": 0.7}, "structure": {"cell": {"a": 5.423, "c": 44.569}, "sites": [["Cs", "3a", 0, 0, 0], ["Cs", "3b", 0, 0, 0.5], ["Fe", "6c", 0, 0, 0.098], ["Se", "6c", 0, 0, 0.2297], ["Se", "6c", 0, 0, 0.3893], ["O", "6c", 0, 0, 0.3531], ["O", "18f", 0.0072, 0.5597, 0.2649], ["O", "18f", 0.0149, 0.4684, 0.4551]], "relaxed_in": "r²SCAN+U (U = 2.5 eV on Fe)", "starting_structure": "a guess, made by putting other elements into another crystal's structure, and relaxing or resizing it with learned potentials"}, "ground_state": {"method": "r²SCAN+U", "program": "dft", "energy_above_hull_meV_per_atom": 0, "magnetic_order": "antiferromagnetic"}, "notes_on_the_results": {"notes": ["Every transition is moved up by 0.96 eV, which makes the least direct gap 3.66 eV, as in HSE06. That is also its band gap, to within 0.02 eV.", "The transition across r²SCAN+U's least direct gap is weak: its Kane energy 2|p|²/m is 0.06 eV, as a mean over polarisations (0.08 across c and 0.00 along c). That is summed over the 2 transitions within about 0.03 eV of the lowest. The first transition at that point whose mean Kane energy is 1 eV or more lies 2.92 eV higher. But absorption is strong just above that gap, so the transition across the least direct gap doesn't describe the edge.", "The polarisations' onsets lie close together: their spread, from where one reaches 1 per μm to where all do, is 0.06 eV.", "Up to 11 eV, the mean ε₂, smoothed by 0.1 eV, has 5 peaks, of which the lowest in energy and the most prominent are 1.1 at 3.8 eV, 1.6 at 5.3 eV, 3.1 at 7.7 eV and 3.0 at 9.8 eV.", "The order of its spins splits polarisations that the given structure makes alike, so the spread of the onsets is unsure, and the birefringence may owe something to that order.", "The remaining notes are on the crystal's structure and ground state.", "The crystal's relaxation began in space group R3 with 22 atoms in the primitive cell, and ended within 0.03 Å of the higher symmetry of space group R32."]}, "run_times": {"this_property": ["HSE06 single point with band energies (44 atoms, 12 k-points, bands at 7 k-points, spin-polarised): 7.1 min on 32 vCPUs (Intel Xeon).", "r²SCAN+U single point with independent-particle optics (44 atoms, 64 k-points, 369 bands, k·p interpolation between the k-points, spin-polarised): 10 min on 16 vCPUs (Intel Xeon).", "r²SCAN+U single point with independent-particle optics (44 atoms, 64 k-points, 1 k-point for the optics, 94 empty bands, spin-polarised): 6.5 min on 16 vCPUs (Intel Xeon).", "Together these used 8.2 vCPU-hours."]}}